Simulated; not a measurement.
{"formula": "LaScTeO6", "space_group": "P-31c", "property": "orbital make-up of the electronic states", "method": {"name": "r²SCAN, with Löwdin's projections of the states", "program": "our DFT code", "known_error": "In our tests on 61 crystals, our DFT code and VASP agreed within 0.05 eV on a centre and 1 point on a share nine times in ten, but another choice of orbitals often changes a share by 10 to 60% of itself, and typically moves a centre by 0.1 eV, or by 0.3 for an early metal's d and 0.7 for a metal's p."}, "notes": ["Our DFT code projects the states on free atoms' orbitals, made orthogonal by Löwdin's method, and our own script averages over energy, so counts and shares are approximate.", "A shell's centre is the mean energy of the middle 80% of its filled states, over all its element's atoms, and its marks are the means around their 10% and 90% points. Its count includes its share of the bonds, so a formally empty shell has one too.", "What a shell has below the lowest energy that is counted, as in the 2s bands of N, O and F, is left out, so its count can be short.", "Energies are from the valence-band top, and states are counted down to −12 eV, or −17 for Te 5s. A shell may have gaps between its marks, so its centre is a mean and needn't be a level. Weight in a distant band can pull a mark far out, and the centre too.", "The shares of the highest filled and the lowest empty state are means over any states that are degenerate with them. Those within 0.3 eV can differ, since a flatter band nearby can outweigh that state.", "The rest of the states lies in shells that aren't named, such as most elements' outer s, or in no orbital, as between the atoms. Most metals' empty p shells aren't projected on, so their neighbours' counts and shares take in part of that weight.", "The d shells of La and Sc are wide enough to take in part of the neighbours' states, so their weight in the filled states can be too high.", "The f shell of La is empty in the free atom, so its count is mixed in from other states, and its weight in the filled states depends much on the projection.", "r²SCAN puts the empty f levels of La too low, so their share of the lowest empty states can be too high.", "These states are calculated without spin–orbit coupling, which would split Te 5p.", "The remaining notes are on the crystal's structure and ground state.", "The gap in r²SCAN is typically 20 to 30% too narrow, by our tests."], "structure": {"cell": {"a": 5.348, "c": 10.247}, "sites": [["La", "2b", 0, 0, 0], ["Sc", "2c", "1/3", "2/3", 0.25], ["Te", "2d", "2/3", "1/3", 0.25], ["O", "12i", 0.0249, 0.3809, 0.6437]], "relaxed_in": "r²SCAN", "starting_structure": "a calculated one from the Alexandria database"}, "values": {"filled_shells": {"La 5d": {"electrons_per_atom": 1.0, "centre_eV": -2.42, "lower_mark_eV": -5.1, "upper_mark_eV": -0.8}, "La 4f": {"electrons_per_atom": 0.2, "centre_eV": -1.32, "lower_mark_eV": -3.8, "upper_mark_eV": -0.4}, "Sc 3d": {"electrons_per_atom": 1.1, "centre_eV": -2.18, "lower_mark_eV": -4.7, "upper_mark_eV": -0.7}, "Te 5s": {"electrons_per_atom": 0.7, "centre_eV": -8.51, "lower_mark_eV": -9.6, "upper_mark_eV": -8.4}, "Te 5p": {"electrons_per_atom": 1.2, "centre_eV": -4.71, "lower_mark_eV": -5.0, "upper_mark_eV": -4.3}, "O 2p": {"electrons_per_atom": 4.9, "centre_eV": -1.77, "lower_mark_eV": -4.5, "upper_mark_eV": -0.4}}, "shares_within_0.3_eV_of_the_valence_band_top_percent": {"O 2p": 95, "La 5d": 1, "Sc 3d": 1, "La 4f": 1, "the rest": 2}, "shares_within_0.3_eV_of_the_conduction_band_bottom_percent": {"O 2p": 28, "Te 5s": 26, "Sc 3d": 20, "La 5d": 11, "La 4f": 6, "the rest": 9}, "shares_of_the_highest_filled_state_percent": {"O 2p": 96, "La 4f": 1, "the rest": 2}, "shares_of_the_lowest_empty_state_percent": {"O 2p": 26, "Te 5s": 22, "Sc 3d": 17, "the rest": 35}}, "ground_state": {"method": "r²SCAN", "program": "our DFT code", "energy_above_hull_meV_per_atom": 7, "magnetic_order": "none"}, "run_times": {"this_property": ["Our DFT code, r²SCAN single point with density of states (18 atoms, 108 k-points, 864-point k-mesh for the density of states): 17 s on 16 vCPUs (AMD EPYC)."]}}